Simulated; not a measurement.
{"property": "migration barrier of a dopant or an impurity", "host": "HfSiO4", "host_structure": "zircon-type", "guest": "Ni", "defect": "interstitial Ni", "charge": 2, "unpaired_electrons": 2, "choice_of_charge": "A rough first look in r²SCAN tried the charges +2, +1 and 0. This one was taken as the lowest of those over part of the gap. It needn't be the stable one at a given Fermi level.", "definition": "The highest point of the lowest path that was found on which the guest can travel without end in at least one direction, counted from the defect's lowest form (a form is a relaxed local minimum), at a fixed charge and spin. As for diffusion in equilibrium, the path needn't pass through that form, though a guest that starts there has to get out of it first. The guest may take a host atom's site while that atom stays beside it (within 3.3 Å for the lowest form, unless the path has a lower one, and about 4.7 Å on the way, or 0.3 Å more in the larger cell). It leaves out the energy to form the defect, and any trapping at others.", "method": "Plane-wave PAW DFT in our DFT code, on the host's r²SCAN lattice, with the supercell fixed and all atoms free. Forms were relaxed from many starts and joined by climbing-image elastic bands, in r²SCAN at 420 eV, in 96 sites with one mean-value k-point. The search then went on from its low forms and hops in 324 sites with the Γ point. In all it took 80 relaxations and 38 bands in r²SCAN. r²SCAN's barrier is from single points on the deciding structures, at 520 eV with one mean-value k-point. HSE06's adds to each of those the change from r²SCAN to HSE06 in the 96-site cell, where both relaxed the forms and the bands. HSE06 had no search of its own. The number of unpaired electrons was held, and a path on which it changes could be lower. A charged cell has a uniform background, and no correction, which would nearly cancel in a barrier. There is no zero-point, thermal, spin–orbit or added dispersion term.", "known_errors": "Against measured barriers of interstitials, r²SCAN missed 13 in covalent semiconductors, mostly silicon, by 0.11 eV on average (at worst 0.75 too low); 5 of H, Li and He in TiO₂, SnO₂ and In₂O₃ by 0.42 eV on average (at worst 1.15 too low); and 10 loosely measured ones, most in nitrides, by 0.43 eV on average (at worst 1.15 too low). HSE06 did about as well. None was of a halogen or in HfO₂, ZrO₂ or Al₂O₃, and a measured barrier can include trapping or be along a harder direction. The search can miss a lower form or path. A second one, with other random starts and twice the effort, moved 3 of 97 barriers by over 0.1 eV. VASP, on the same structures, came within 0.02 eV of 18 r²SCAN barriers of closed-shell defects in hosts with a gap, on average, and 0.11 at worst.", "migration_barrier_eV": {"r2SCAN": 0.81, "HSE06": 0.79}, "r2SCAN_barrier_is_for_travel": "along [0 0 1]", "directions": {"about": "These are r²SCAN's as relaxed, and those by extent count from form A. Directions and planes are in the conventional cell, and stand for their equivalents, which together may span more dimensions than one path does. All but the lowest had a lighter search, and so are upper bounds.", "r2SCAN_barriers_by_extent_of_travel_eV": {"along [0 0 1]": 0.81, "in all three dimensions": 2.51}}, "path": {"about": "Structures and energies here are r²SCAN's as relaxed, before the final single points, and energies count from form A. A letter stands for all of a form's copies by symmetry, and a hop may be taken either way. Up to five of the lowest forms are listed, with those on the path. Other atoms than those named may lie well off their sites.", "forms": {"A": {"r2SCAN_energy_eV": 0.0, "is": "Ni between the sites. Nearest to the guest are 6 O at 1.93 to 2.13 Å."}, "B": {"r2SCAN_energy_eV": 2.35, "is": "Ni between the sites. Nearest to the guest are 6 O at 1.92 to 2.07 Å and 2 Si at 2.14 Å."}}, "hops": [{"hop": 1, "between": ["A", "A"], "largest_moves": "Ni by 1.5 Å", "r2SCAN_energies_along_it_eV": [0.0, 0.31, 0.81, 0.31, 0.0], "is_the_highest": true, "its_moments_or_occupations_change_on_the_way": true}], "a_sequence_of_hops_that_repeats": [1], "at_the_highest_saddle": "Nearest to the guest are 4 O at 1.90 to 1.96 Å."}, "r2SCAN_as_relaxed_by_sites_in_the_supercell_eV": {"96": 0.83, "324": 0.81, "96, for the larger cell's form and saddle": 0.83}, "structures": {"about": "The cells are the host's r²SCAN ones. The atoms are those within 4.5 Å of the guest, in Å from it, as r²SCAN relaxed them. The saddle needn't lie beside the lowest form.", "space_group": "I4_1/amd (141)", "conventional_cell_ang": [[6.582, 0.0, 0.0], [0.0, 6.582, 0.0], [0.0, 0.0, 5.971]], "supercell_ang": [[-9.872, 9.872, 8.957], [9.872, -9.872, 8.957], [9.872, 9.872, -8.957]], "lowest_form": ["Ni 0.00 0.00 0.00", "O -1.88 -0.30 -0.31", "O 1.88 -0.30 0.31", "O -0.40 1.65 1.15", "O 0.41 1.65 -1.15", "O 0.38 -1.39 -1.56", "O -0.38 -1.39 1.57", "Si 1.78 -1.59 -0.74", "Si -1.78 -1.59 0.74", "Hf -1.79 1.89 -0.80", "Hf 1.79 1.89 0.81", "O -1.68 0.57 -2.63", "O 1.68 0.57 2.63", "Hf -1.71 -1.55 -2.27", "Hf 1.71 -1.55 2.27", "Si 1.65 1.75 -2.23", "O -1.75 -2.75 -0.36", "O 1.75 -2.75 0.36", "Si -1.65 1.75 2.23", "O 2.85 1.82 -1.14", "O -2.85 1.82 1.15", "O 1.67 0.53 -3.30", "O -1.67 0.53 3.30", "O 2.88 -1.59 -1.89", "O -2.88 -1.59 1.90", "O -1.63 3.87 -0.33", "O 1.63 3.87 0.33", "O -1.67 3.00 -2.66", "O 1.67 3.00 2.66", "O -3.78 1.81 -1.18", "O 3.78 1.81 1.18", "O -0.42 -1.51 -4.09", "O 0.42 -1.51 4.10", "Hf 1.69 -1.52 -3.79", "Hf -1.69 -1.52 3.80", "O -3.75 -1.52 -1.84", "O 3.75 -1.52 1.84", "Si -1.65 1.77 -3.74", "Si 1.65 1.77 3.74"], "highest_saddle": ["Ni 0.00 0.00 0.00", "O -1.78 -0.48 0.46", "O 0.48 1.78 -0.46", "O 0.42 -1.63 -0.99", "O 1.63 -0.42 0.99", "O -1.57 0.45 -1.81", "O -0.45 1.57 1.81", "Si 1.76 -1.76 0.00", "Hf -1.84 1.84 0.00", "Si 1.73 1.70 -1.52", "Si -1.71 -1.73 1.52", "Hf -1.76 -1.74 -1.54", "Hf 1.74 1.76 1.54", "O 1.66 0.43 -2.52", "O -0.43 -1.66 2.53", "O 2.89 1.68 -0.40", "O -1.68 -2.89 0.40", "O 2.89 -1.70 -1.11", "O 1.70 -2.89 1.11", "Si -1.63 1.64 -2.96", "Si -1.64 1.63 2.96", "O -0.44 -1.64 -3.36", "O 1.64 0.44 3.36", "Hf 1.67 -1.64 -3.03", "Hf 1.64 -1.67 3.03", "O -1.70 2.88 -1.90", "O -2.88 1.70 1.90", "O -1.66 3.79 0.42", "O -3.79 1.66 -0.42", "O 1.65 3.76 1.09", "O -3.76 -1.65 -1.08", "O 1.70 2.89 -2.60", "O -2.89 -1.70 2.60", "O -0.41 1.65 -4.02", "O -1.65 0.41 4.02"]}, "warnings_in_any_run_including_those_set_aside": {"cutoff_below_recommended": "The cutoff of 420 eV is below the recommended 500 eV.", "changed_orbitals": "An atom's p, d or f electrons moved to other orbitals or atoms between two SCF runs.", "changed_spin": "The magnetic moment of an atom or the cell changed by 0.5 Bohr magnetons between two SCF runs.", "lost_moment": "An atom or the cell lost its initial magnetic moment.", "barrier_in_doubt": "The path is highest at an end point, so it has no barrier, to the accuracy of force_tolerance.", "neb_electronic_states": "The barrier may be based on energies from two different electronic states.", "neb_end_point": "The first end point is at least 1.585 eV higher than another geometry on the same side of the energy maximum, so the barrier from this end point is underestimated."}, "run_times": ["a first look at one charge, with several r²SCAN relaxations side by side, in our DFT code (97 atoms): 431 s on 16 vCPUs (AMD EPYC).", "a stretch of the search, which is many r²SCAN relaxations and elastic bands, in our DFT code, 3 runs (97 atoms): 2,234 to 7,051 s each on 16 vCPUs (AMD EPYC).", "r²SCAN single point, in our DFT code, 4 runs (97 atoms): 21 to 69 s each on 16 vCPUs (AMD EPYC).", "a stretch of the search, which is many r²SCAN relaxations and elastic bands, in our DFT code (325 atoms): 3,053 s on 32 vCPUs (AMD EPYC).", "r²SCAN single point, at the higher cutoff and on the finer mesh, in our DFT code, 2 runs (325 atoms): 385 to 409 s each on 16 vCPUs (AMD EPYC).", "relaxations in r²SCAN and then in HSE06, in our DFT code (97 atoms): 300 s on 16 vCPUs (AMD EPYC).", "elastic bands in r²SCAN and then in HSE06, with their ends' relaxations, in our DFT code (97 atoms): 854 s on 16 vCPUs (AMD EPYC).", "HSE06 single point, in our DFT code (97 atoms): 232 s on 16 vCPUs (AMD EPYC)."]}